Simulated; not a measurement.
{"formula": "Y6MnSi2S14", "space_group": "P3", "property": "surface energy and band edges", "of": {"face": "(1 0 -1 0)", "terminations": ["S, with S at 0.53 Å and Y at 1.01 Å beneath it as cut", "S, with S at 0.53 Å and Y at 1.03 Å beneath it as cut"]}, "method": {"name": "r²SCAN on a slab, with HSE06 for the band edges that are marked so", "program": "dft", "known_error": "Magnets with a gap are untested, and on ten faces of other crystals ionisation energies were on average 0.8 eV too low in r²SCAN and 0.4 eV off in HSE06, and up to 1.7 and 1.1 too low."}, "notes": ["The slab was started in the crystal's magnetic order, and no other was tried at the face.", "The moments are sizes, for each element's outermost atoms, however deep those lie. Each is within a sphere whose radius is about 0.4 of its atom's shortest bond, so a change in that bond at the face changes the value by that alone.", "The cut breaks 14.3 Y–S (2.79 to 2.99 Å) bonds per nm², for the two new faces together.", "The slab's two sides differ, so its energy and stress are their means, and any pair of numbers is in the order of the terminations.", "The slab's atoms weren't shaken in DFT, so any distortion that orders the orbitals at the face may have been missed. In our tests with a U on six faces whose ions have a choice of orbitals, shaking lowered two surface energies, by 12 and 23%.", "The slab is bare and stoichiometric. A learned potential (PET-OMat) chose its cut and starting positions, from which r²SCAN relaxed it, with its middle held. A reconstruction may have been missed.", "The remaining notes are on the crystal's structure and ground state.", "r²SCAN can choose the wrong magnetic order, or give one to a crystal that really has none."], "caution": "The crystal's structure or ground state is in some doubt; see the notes after the results.", "values": {"mean_surface_energy_J_per_m2": 0.68, "ionisation_energy_eV": [5.58, 5.49], "electron_affinity_eV": [3.87, 3.78], "ionisation_energy_hse06_eV": [6.2, 6.1], "electron_affinity_hse06_eV": [3.66, 3.57], "mean_tensile_surface_stress_averaged_over_directions_N_per_m": 1.3, "outer_atoms_move_out_from_slab_middle_A": [{"S": 0.03}, {"S": -0.03}], "moment_within_spheres_of_topmost_atoms_μB": [{"Mn": 4.2}, {"Mn": 4.24}], "their_moment_within_spheres_in_the_crystal_μB": [{"Mn": 4.25}, {"Mn": 4.25}]}, "structure": {"cell": {"a": 9.864, "c": 5.675}, "sites": [["Y", "3d", 0.1296, 0.3573, 0], ["Y", "3d", 0.3586, 0.229, 0.5053], ["Mn", "1a", 0, 0, 0.2815], ["Si", "1b", "1/3", "2/3", 0.4115], ["Si", "1c", "2/3", "1/3", 0.9192], ["S", "1b", "1/3", "2/3", 0.7812], ["S", "1c", "2/3", "1/3", 0.2883], ["S", "3d", 0.0909, 0.2503, 0.527], ["S", "3d", 0.1066, 0.5841, 0.2637], ["S", "3d", 0.2498, 0.1569, 0.0433], ["S", "3d", 0.5222, 0.1069, 0.77]], "relaxed_in": "r²SCAN", "starting_structure": "a calculated one from the Materials Project", "slab": {"atoms": 138, "thickness_A": 25.6, "surface_cell": {"a": 11.35, "b": 11.38, "gamma": 119.9}}}, "ground_state": {"method": "r²SCAN", "program": "dft", "energy_above_hull_meV_per_atom": 0, "magnetic_order": "antiferromagnetic"}, "notes_on_the_results": {"notes": ["Another cut of this face gives 0.75 J/m², as the mean of its two sides.", "The remaining notes are on the crystal's structure and ground state.", "Without a U, the gap in r²SCAN of a compound with moments on an open d shell can be several times too narrow."]}, "run_times": {"this_property": ["The learned potential PET-OMat, first guess at the structure, which DFT may not use (46 atoms): 11 s on 4 vCPUs (AMD EPYC).", "The learned potential PET-OMat, screening and relaxations of candidate slabs, 5 runs: from 88 s (at most 96 atoms, 1 face) to 6.2 min (at most 200 atoms, 5 faces) on 16 vCPUs, summing to 17 min.", "r²SCAN single point, 23 runs (spin-polarised): from 23 s (46 atoms, 18 k-points) to 21 min (138 atoms, 6 k-points, cell with vacuum) on 16 vCPUs, summing to 1.8 h.", "r²SCAN single point, 6 runs (138 atoms, spin-polarised, cell with vacuum): from 9.2 min to 32 min (both of those: 30 k-points) on 32 vCPUs, summing to 98 min.", "r²SCAN relaxation in a fixed cell, 5 runs (4 k-points, spin-polarised, cell with vacuum): from 87 s (92 atoms, 6 steps) to 5.9 min (138 atoms, 6 steps) on 16 vCPUs, summing to 18 min.", "r²SCAN single point with band energies, 3 runs (spin-polarised): from 45 s (46 atoms, 12 k-points, bands at 1 k-point) to 14 min (138 atoms, 4 k-points, bands at 14 k-points, cell with vacuum) on 16 vCPUs (Intel Xeon), summing to 24 min.", "HSE06 single point with band energies (46 atoms, 8 k-points, bands at 5 k-points, spin-polarised): 8.5 min on 32 vCPUs (AMD EPYC).", "HSE06 single point, 2 runs (92 atoms, 4 k-points, spin-polarised, cell with vacuum): 7.8 to 9.6 min each on 16 vCPUs (AMD EPYC).", "Together these used 105 vCPU-hours.", "These runs were for 8 cuts of its faces together."]}}